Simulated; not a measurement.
{"formula": "Ba2NiAsN", "space_group": "P4/mmm", "property": "relaxed structure and formation energy", "method": {"name": "r²SCAN", "program": "dft", "known_error": "On compounds other than oxides and halides in our tests, it missed measured formation enthalpies by 0.06 eV per atom and volumes by 1.6% on average. Its competing phases and elements may have used any of our builds. Put on one zero, their energies agreed within 0.13 meV per atom in nine of ten, but about one magnetic run in fifty ended in another state."}, "notes": ["A learned potential took the relaxation's first steps, and DFT finished it. No distortion of lower symmetry was looked for, except any that an order of spins or orbitals brings, so the crystal may be unstable against one.", "The hull is built from a list of measured and predicted phases of these elements, in the same method. Most of those were relaxed by a learned potential and then loosely by DFT, which in a few left the potential's cell as it was.", "In our tests the cohesive energies of 22 transition metals missed by 0.4 eV per atom on average, and a compound carries its elements' errors in proportion.", "The states at the Fermi level are averaged over about 0.1 eV.", "Our list of phases has no other structure of this formula, so none was compared."], "caution": "Some of these results are doubtful; see the notes after them.", "values": {"formation_energy_eV_per_atom": -0.815, "energy_above_hull_meV_per_atom": 73, "cohesive_energy_eV_per_atom": 4.09, "band_gap_eV": 0.0, "states_at_fermi_level_per_eV_per_atom": 0.32, "unenhanced_sommerfeld_coefficient_mJ_per_K2_per_mol_of_atoms": 0.76, "density_g_per_cm3": 5.82, "volume_Å3_per_atom": 24.08, "magnetic_order": "ferromagnetic", "kind_of_order_is_decided_in_this_method": false, "net_moment_μB_per_formula_unit": 0.13, "dimensions_of_bonding": 3, "is_polar": false, "nearest_neighbours_Å": {"Ni–N": 1.75, "Ba–N": 2.93, "Ba–As": 3.41}, "neighbours": {"Ba": "2 N at 2.93 Å (180° apart), 4 Ni at 3.41 Å and 4 As at 3.41 Å", "Ni": "2 N at 1.75 Å (180° apart)", "As": "8 Ba at 3.41 Å", "N": "2 Ni at 1.75 Å (180° apart) and 4 Ba at 2.93 Å"}, "shortest_distances_of_other_pairs_Å": {"Ba–Ba": 3.51, "Ni–Ni": 3.51}, "lowest_mixture_of_other_formulas": [{"formula": "Ba5As4", "space_group": "Cmce", "share_of_atoms": 0.45, "formation_energy_eV_per_atom": -1.357, "structure_is_by_analogy": true}, {"formula": "BaNiN", "space_group": "Pnma", "share_of_atoms": 0.3, "formation_energy_eV_per_atom": -0.586, "structure_is_from": "the Materials Project"}, {"formula": "BaN2", "space_group": "C2/c", "share_of_atoms": 0.15, "formation_energy_eV_per_atom": -0.68, "structure_is_from": "the Materials Project"}, {"formula": "Ni", "share_of_atoms": 0.1}], "energy_above_that_mixture_meV_per_atom": 73}, "structure": {"cell": {"a": 5.861, "c": 3.505}, "sites": [["Ba", "2e", 0, 0.5, 0.5], ["Ni", "1a", 0, 0, 0], ["As", "1c", 0.5, 0.5, 0], ["N", "1b", 0, 0, 0.5]], "relaxed_in": "r²SCAN", "before_relaxation": {"source": "a calculated one from the Alexandria database", "space_group": "P4/mmm", "cell": {"a": 5.904, "c": 3.543}, "sites": [["Ba", "2e", 0, 0.5, 0.5], ["Ni", "1a", 0, 0, 0], ["As", "1c", 0.5, 0.5, 0], ["N", "1b", 0, 0, 0.5]]}}, "notes_on_the_results": {"notes": ["Its moments are too faint for the states to be ranked, so the kind of order isn't decided.", "Through its 4 As and 2 N, Ba shares faces with 4 Ba, edges with 4 Ba, and corners with 14 Ba (Ba–As/N–Ba 105 to 180°). That count leaves out Ni.", "The formation energy is relative to bcc Ba, ferromagnetic fcc Ni, black As (not its usual form) and N₂ molecules.", "DFT often gives a metal weak moments that the real one lacks, so this one's may not be real."]}, "run_times": {"relaxation_and_ground_state": ["The learned potential PET-OMat, first guess at the structure, which DFT may not use (5 atoms): 9 s on 4 vCPUs (AMD EPYC).", "r²SCAN single point, 14 runs: from 12 s (10 atoms, 5×5×5 k-mesh, spin-polarised, light settings) to 42 s (5 atoms, 320 k-points, spin-polarised, light settings) on 4 vCPUs, summing to 5.1 min.", "r²SCAN relaxation (5 atoms, 300 k-points, spin-polarised, 5 steps): 74 s on 4 vCPUs (Intel Xeon).", "r²SCAN relaxation (5 atoms, 700 k-points, spin-polarised, 4 steps): 16 s on 16 vCPUs (AMD EPYC).", "r²SCAN single point with band energies (5 atoms, 700 k-points, bands at 188 k-points, spin-polarised): 11 s on 16 vCPUs (AMD EPYC).", "Together these used 33 vCPU-minutes."]}}